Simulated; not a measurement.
{"formula": "RbVO2(IO3)2", "space_group": "P-1", "property": "orbital make-up of the electronic states", "method": {"name": "r²SCAN, with Löwdin's projections of the states", "program": "our DFT code", "known_error": "In our tests on 61 crystals, our DFT code and VASP agreed within 0.05 eV on a centre and 1 point on a share nine times in ten, but another choice of orbitals often changes a share by 10 to 60% of itself, and typically moves a centre by 0.1 eV, or by 0.3 for an early metal's d and 0.7 for a metal's p."}, "notes": ["Our DFT code projects the states on free atoms' orbitals, made orthogonal by Löwdin's method, and our own script averages over energy, so counts and shares are approximate.", "A shell's centre is the mean energy of the middle 80% of its filled states, over all its element's atoms, and its marks are the means around their 10% and 90% points. Its count includes its share of the bonds, so a formally empty shell has one too.", "What a shell has below the lowest energy that is counted, as in the 2s bands of N, O and F, is left out, so its count can be short.", "Energies are from the valence-band top, and states are counted down to −12 eV, or −17 for Rb 4p. A shell may have gaps between its marks, so its centre is a mean and needn't be a level. Weight in a distant band can pull a mark far out, and the centre too.", "The shares of the highest filled and the lowest empty state are means over any states that are degenerate with them. Those within 0.3 eV can differ, since a flatter band nearby can outweigh that state.", "The rest of the states lies in shells that aren't named, such as most elements' outer s, or in no orbital, as between the atoms. Most metals' empty p shells aren't projected on, so their neighbours' counts and shares take in part of that weight.", "These states are calculated without spin–orbit coupling, which would split I 5p and Rb 4p.", "The remaining notes are on the crystal's structure and ground state.", "In a chromate or an alkali metal's vanadate, the gap in r²SCAN can be too wide, as four were by 15 to 23% in our tests."], "values": {"filled_shells": {"Rb 4p": {"electrons_per_atom": 6.0, "centre_eV": -8.03, "lower_mark_eV": -8.1, "upper_mark_eV": -8.0}, "V 3d": {"electrons_per_atom": 2.9, "centre_eV": -2.9, "lower_mark_eV": -5.0, "upper_mark_eV": -1.4}, "I 5p": {"electrons_per_atom": 2.2, "centre_eV": -4.96, "lower_mark_eV": -7.1, "upper_mark_eV": -1.9}, "O 2p": {"electrons_per_atom": 4.9, "centre_eV": -2.15, "lower_mark_eV": -5.4, "upper_mark_eV": -0.5}}, "shares_within_0.3_eV_of_the_valence_band_top_percent": {"O 2p": 87, "I 5p": 5, "V 3d": 1, "the rest": 8}, "shares_within_0.3_eV_of_the_conduction_band_bottom_percent": {"V 3d": 63, "O 2p": 23, "I 5p": 9, "the rest": 5}, "shares_of_the_highest_filled_state_percent": {"O 2p": 87, "I 5p": 5, "V 3d": 1, "the rest": 8}, "shares_of_the_lowest_empty_state_percent": {"V 3d": 62, "O 2p": 23, "I 5p": 10, "the rest": 5}}, "structure": {"cell": {"a": 5.257, "b": 8.072, "c": 9.783, "alpha": 71.81, "beta": 91.01, "gamma": 88.88}, "sites": [["Rb", "2i", 0.2375, 0.3059, 0.4163], ["V", "2i", 0.2641, 0.8658, 0.8025], ["I", "2i", 0.1781, 0.3523, 0.9413], ["I", "2i", 0.2439, 0.8685, 0.2673], ["O", "2i", 0.0131, 0.0289, 0.6595], ["O", "2i", 0.0688, 0.1745, 0.1006], ["O", "2i", 0.1279, 0.5369, 0.1133], ["O", "2i", 0.1774, 0.2353, 0.8097], ["O", "2i", 0.2782, 0.6718, 0.4137], ["O", "2i", 0.304, 0.684, 0.7661], ["O", "2i", 0.424, 0.85, 0.9509], ["O", "2i", 0.5016, 0.0103, 0.671]], "relaxed_in": "r²SCAN", "starting_structure": "a measured one from the Crystallography Open Database"}, "ground_state": {"method": "r²SCAN", "program": "our DFT code", "energy_above_hull_meV_per_atom": 0, "magnetic_order": "none"}, "notes_on_the_results": {"notes": ["The highest energy at which Rb 4p holds most of the states is −7.92 eV, and the next band begins 1.65 eV above that."]}, "run_times": {"this_property": ["Our DFT code, r²SCAN single point with density of states (24 atoms, 60 k-points, 528-point k-mesh for the density of states): 86 s on 16 vCPUs (AMD EPYC)."]}}